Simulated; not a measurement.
{"formula": "Ba3LaRu2O9", "space_group": "P6_3/mmc", "property": "shifts of the vibrations at Γ with pressure", "method": {"name": "harmonic modes at Γ, from force constants by displacements in r²SCAN, in cells with 2% less and more volume, with the shape and atoms relaxed, in the same magnetic order", "program": "The DFT code, with our own scripts for the modes and their slopes", "known_error": "We haven't tested a magnet's slopes against measurement, but in 14 insulators without moments, half of 62 measured slopes, all under 10 cm⁻¹ per GPa, were met within 0.4."}, "notes": ["A Grüneisen parameter is −d ln ν/d ln V, and a slope is that times the frequency over the bulk modulus, both at zero pressure and 0 K.", "A line whose frequency is imaginary or zero is given no shift.", "In our tests, two codes' Grüneisen parameters differed by up to 0.15 for lines above 170 cm⁻¹, and mostly by up to 0.4 for those from 90 to 150, and none under 90 was compared. For a line near 90 cm⁻¹ that pressure softens fast, they were −5.9 and −4.4.", "Polar modes are taken at their transverse frequencies.", "The magnetic order lowers the symmetry, and so splits some lines. Their means are given.", "A negative frequency is an imaginary one.", "The remaining notes are on the crystal's structure and ground state.", "r²SCAN can choose the wrong magnetic order, or give one to a crystal that really has none."], "caution": "Some of these results are doubtful; see the notes after them.", "values": {"highest_mode_slope_cm-1_per_GPa": null, "highest_mode_gruneisen_parameter": null, "least_gruneisen_parameter_of_modes_from_50_cm-1": null, "modes": [{"frequency_cm-1": -45, "symmetry": "A2g", "allowed_in": "neither Raman nor infrared", "gruneisen_parameter": null, "slope_cm-1_per_GPa": null, "kinetic_energy_and_motion": "O 100%; turns Ru₂O₉ groups"}, {"frequency_cm-1": 51, "symmetry": "E1g", "allowed_in": "Raman", "gruneisen_parameter": null, "slope_cm-1_per_GPa": null, "kinetic_energy_and_motion": "O 76%, Ru 18%; turns Ru₂O₉ groups"}, {"frequency_cm-1": 51, "symmetry": "B1g", "allowed_in": "neither Raman nor infrared", "gruneisen_parameter": null, "slope_cm-1_per_GPa": null, "kinetic_energy_and_motion": "Ba 92%"}, {"frequency_cm-1": 52, "symmetry": "E2u", "allowed_in": "neither Raman nor infrared", "gruneisen_parameter": null, "slope_cm-1_per_GPa": null, "kinetic_energy_and_motion": "O 35%, La 25%, Ba 21%"}, {"frequency_cm-1": 53, "symmetry": "E2g", "allowed_in": "Raman", "gruneisen_parameter": null, "slope_cm-1_per_GPa": null, "kinetic_energy_and_motion": "Ba 75%"}, {"frequency_cm-1": 53, "symmetry": "B1u", "allowed_in": "neither Raman nor infrared", "gruneisen_parameter": null, "slope_cm-1_per_GPa": null, "kinetic_energy_and_motion": "O 100%; turns Ru₂O₉ groups"}, {"frequency_cm-1": 76, "symmetry": "A2u", "allowed_in": "infrared", "gruneisen_parameter": null, "slope_cm-1_per_GPa": null, "kinetic_energy_and_motion": "Ba 73%"}, {"frequency_cm-1": 86, "symmetry": "E2u", "allowed_in": "neither Raman nor infrared", "gruneisen_parameter": null, "slope_cm-1_per_GPa": null, "kinetic_energy_and_motion": "Ba 74%, O 21%"}, {"frequency_cm-1": 86, "symmetry": "A1g", "allowed_in": "Raman", "gruneisen_parameter": null, "slope_cm-1_per_GPa": null, "kinetic_energy_and_motion": "Ba 99%"}, {"frequency_cm-1": 87, "symmetry": "E1g", "allowed_in": "Raman", "gruneisen_parameter": null, "slope_cm-1_per_GPa": null, "kinetic_energy_and_motion": "Ba 93%"}, {"frequency_cm-1": 89, "symmetry": "E1u", "allowed_in": "infrared", "gruneisen_parameter": null, "slope_cm-1_per_GPa": null, "kinetic_energy_and_motion": "Ba 86%"}, {"frequency_cm-1": 93, "symmetry": "B2u", "allowed_in": "neither Raman nor infrared", "gruneisen_parameter": null, "slope_cm-1_per_GPa": null, "kinetic_energy_and_motion": "Ba 99%"}, {"frequency_cm-1": 98, "symmetry": "E2g", "allowed_in": "Raman", "gruneisen_parameter": null, "slope_cm-1_per_GPa": null, "kinetic_energy_and_motion": "Ba 98%"}, {"frequency_cm-1": 101, "symmetry": "E1u", "allowed_in": "infrared", "gruneisen_parameter": null, "slope_cm-1_per_GPa": null, "kinetic_energy_and_motion": "Ba 62%, O 21%"}, {"frequency_cm-1": 101, "symmetry": "A2u", "allowed_in": "infrared", "gruneisen_parameter": null, "slope_cm-1_per_GPa": null, "kinetic_energy_and_motion": "Ba 74%, Ru 16%"}, {"frequency_cm-1": 101, "symmetry": "B1g", "allowed_in": "neither Raman nor infrared", "gruneisen_parameter": null, "slope_cm-1_per_GPa": null, "kinetic_energy_and_motion": "Ba 99%"}, {"frequency_cm-1": 110, "symmetry": "E2g", "allowed_in": "Raman", "gruneisen_parameter": null, "slope_cm-1_per_GPa": null, "kinetic_energy_and_motion": "O 56%, Ba 24%, Ru 19%"}, {"frequency_cm-1": 122, "symmetry": "B2g", "allowed_in": "neither Raman nor infrared", "gruneisen_parameter": null, "slope_cm-1_per_GPa": null, "kinetic_energy_and_motion": "O 100%; bends Ru₂O₉ groups"}, {"frequency_cm-1": 146, "symmetry": "A1u", "allowed_in": "neither Raman nor infrared", "gruneisen_parameter": null, "slope_cm-1_per_GPa": null, "kinetic_energy_and_motion": "O 100%; bends Ru₂O₉ groups"}, {"frequency_cm-1": 147, "symmetry": "B1g", "allowed_in": "neither Raman nor infrared", "gruneisen_parameter": null, "slope_cm-1_per_GPa": null, "kinetic_energy_and_motion": "Ru 69%, O 23%; shifts Ru₂O₉ groups"}, {"frequency_cm-1": 155, "symmetry": "B2u", "allowed_in": "neither Raman nor infrared", "gruneisen_parameter": null, "slope_cm-1_per_GPa": null, "kinetic_energy_and_motion": "La 78%"}, {"frequency_cm-1": 155, "symmetry": "E2g", "allowed_in": "Raman", "gruneisen_parameter": null, "slope_cm-1_per_GPa": null, "kinetic_energy_and_motion": "O 78%, Ru 21%; bends Ru₂O₉ groups"}, {"frequency_cm-1": 162, "symmetry": "E1u", "allowed_in": "infrared", "gruneisen_parameter": null, "slope_cm-1_per_GPa": null, "kinetic_energy_and_motion": "O 75%, La 16%; bends Ru₂O₉ groups"}, {"frequency_cm-1": 163, "symmetry": "E2u", "allowed_in": "neither Raman nor infrared", "gruneisen_parameter": null, "slope_cm-1_per_GPa": null, "kinetic_energy_and_motion": "La 70%, O 25%"}, {"frequency_cm-1": 175, "symmetry": "E1u", "allowed_in": "infrared", "gruneisen_parameter": null, "slope_cm-1_per_GPa": null, "kinetic_energy_and_motion": "La 52%, O 40%"}, {"frequency_cm-1": 186, "symmetry": "A2u", "allowed_in": "infrared", "gruneisen_parameter": null, "slope_cm-1_per_GPa": null, "kinetic_energy_and_motion": "La 74%"}, {"frequency_cm-1": 237, "symmetry": "A2g", "allowed_in": "neither Raman nor infrared", "gruneisen_parameter": null, "slope_cm-1_per_GPa": null, "kinetic_energy_and_motion": "O 100%; bends Ru₂O₉ groups"}, {"frequency_cm-1": 240, "symmetry": "B1u", "allowed_in": "neither Raman nor infrared", "gruneisen_parameter": null, "slope_cm-1_per_GPa": null, "kinetic_energy_and_motion": "O 100%; bends Ru₂O₉ groups"}, {"frequency_cm-1": 243, "symmetry": "E2u", "allowed_in": "neither Raman nor infrared", "gruneisen_parameter": null, "slope_cm-1_per_GPa": null, "kinetic_energy_and_motion": "O 82%, Ru 16%; bends Ru₂O₉ groups"}, {"frequency_cm-1": 248, "symmetry": "E1g", "allowed_in": "Raman", "gruneisen_parameter": null, "slope_cm-1_per_GPa": null, "kinetic_energy_and_motion": "Ru 54%, O 46%; bends Ru₂O₉ groups"}, {"frequency_cm-1": 271, "symmetry": "E1u", "allowed_in": "infrared", "gruneisen_parameter": null, "slope_cm-1_per_GPa": null, "kinetic_energy_and_motion": "O 84%; bends Ru₂O₉ groups"}, {"frequency_cm-1": 276, "symmetry": "A1g", "allowed_in": "Raman", "gruneisen_parameter": null, "slope_cm-1_per_GPa": null, "kinetic_energy_and_motion": "Ru 51%, O 49%; bends Ru₂O₉ groups"}, {"frequency_cm-1": 282, "symmetry": "E2u", "allowed_in": "neither Raman nor infrared", "gruneisen_parameter": null, "slope_cm-1_per_GPa": null, "kinetic_energy_and_motion": "Ru 54%, O 43%; bends Ru₂O₉ groups"}, {"frequency_cm-1": 296, "symmetry": "E2g", "allowed_in": "Raman", "gruneisen_parameter": null, "slope_cm-1_per_GPa": null, "kinetic_energy_and_motion": "O 86%; bends Ru₂O₉ groups"}, {"frequency_cm-1": 298, "symmetry": "B2u", "allowed_in": "neither Raman nor infrared", "gruneisen_parameter": null, "slope_cm-1_per_GPa": null, "kinetic_energy_and_motion": "Ru 44%, O 37%, La 20%; bends Ru₂O₉ groups"}, {"frequency_cm-1": 302, "symmetry": "E1g", "allowed_in": "Raman", "gruneisen_parameter": null, "slope_cm-1_per_GPa": null, "kinetic_energy_and_motion": "O 79%, Ru 21%; bends Ru₂O₉ groups"}, {"frequency_cm-1": 321, "symmetry": "A2u", "allowed_in": "infrared", "gruneisen_parameter": null, "slope_cm-1_per_GPa": null, "kinetic_energy_and_motion": "O 72%, Ru 27%; bends Ru₂O₉ groups"}, {"frequency_cm-1": 344, "symmetry": "E2g", "allowed_in": "Raman", "gruneisen_parameter": null, "slope_cm-1_per_GPa": null, "kinetic_energy_and_motion": "O 88%; bends Ru₂O₉ groups"}, {"frequency_cm-1": 344, "symmetry": "E1u", "allowed_in": "infrared", "gruneisen_parameter": null, "slope_cm-1_per_GPa": null, "kinetic_energy_and_motion": "O 86%; bends Ru₂O₉ groups"}, {"frequency_cm-1": 349, "symmetry": "B1g", "allowed_in": "neither Raman nor infrared", "gruneisen_parameter": null, "slope_cm-1_per_GPa": null, "kinetic_energy_and_motion": "O 91%; bends Ru₂O₉ groups"}, {"frequency_cm-1": 382, "symmetry": "B2u", "allowed_in": "neither Raman nor infrared", "gruneisen_parameter": null, "slope_cm-1_per_GPa": null, "kinetic_energy_and_motion": "O 65%, Ru 35%; bends Ru₂O₉ groups"}, {"frequency_cm-1": 393, "symmetry": "A1g", "allowed_in": "Raman", "gruneisen_parameter": null, "slope_cm-1_per_GPa": null, "kinetic_energy_and_motion": "O 61%, Ru 38%; bends Ru₂O₉ groups"}, {"frequency_cm-1": 400, "symmetry": "E2u", "allowed_in": "neither Raman nor infrared", "gruneisen_parameter": null, "slope_cm-1_per_GPa": null, "kinetic_energy_and_motion": "O 100%; stretches Ru–O antisymmetrically"}, {"frequency_cm-1": 401, "symmetry": "E1g", "allowed_in": "Raman", "gruneisen_parameter": null, "slope_cm-1_per_GPa": null, "kinetic_energy_and_motion": "O 100%; stretches Ru–O antisymmetrically"}, {"frequency_cm-1": 464, "symmetry": "A2u", "allowed_in": "infrared", "gruneisen_parameter": null, "slope_cm-1_per_GPa": null, "kinetic_energy_and_motion": "O 83%, Ru 16%; stretches Ru–O"}, {"frequency_cm-1": 494, "symmetry": "E1u", "allowed_in": "infrared", "gruneisen_parameter": null, "slope_cm-1_per_GPa": null, "kinetic_energy_and_motion": "O 82%, Ru 18%; stretches Ru–O"}, {"frequency_cm-1": 494, "symmetry": "E2g", "allowed_in": "Raman", "gruneisen_parameter": null, "slope_cm-1_per_GPa": null, "kinetic_energy_and_motion": "O 83%, Ru 17%; stretches Ru–O"}, {"frequency_cm-1": 503, "symmetry": "B1g", "allowed_in": "neither Raman nor infrared", "gruneisen_parameter": null, "slope_cm-1_per_GPa": null, "kinetic_energy_and_motion": "O 86%; stretches Ru–O"}, {"frequency_cm-1": 559, "symmetry": "E2u", "allowed_in": "neither Raman nor infrared", "gruneisen_parameter": null, "slope_cm-1_per_GPa": null, "kinetic_energy_and_motion": "O 93%; stretches Ru–O antisymmetrically"}, {"frequency_cm-1": 572, "symmetry": "B2u", "allowed_in": "neither Raman nor infrared", "gruneisen_parameter": null, "slope_cm-1_per_GPa": null, "kinetic_energy_and_motion": "O 92%; stretches Ru–O symmetrically"}, {"frequency_cm-1": 573, "symmetry": "A1g", "allowed_in": "Raman", "gruneisen_parameter": null, "slope_cm-1_per_GPa": null, "kinetic_energy_and_motion": "O 95%; stretches Ru–O symmetrically"}, {"frequency_cm-1": 574, "symmetry": "E1g", "allowed_in": "Raman", "gruneisen_parameter": null, "slope_cm-1_per_GPa": null, "kinetic_energy_and_motion": "O 94%; stretches Ru–O antisymmetrically"}, {"frequency_cm-1": 578, "symmetry": "E1u", "allowed_in": "infrared", "gruneisen_parameter": null, "slope_cm-1_per_GPa": null, "kinetic_energy_and_motion": "O 93%; stretches Ru–O antisymmetrically"}, {"frequency_cm-1": 592, "symmetry": "E2g", "allowed_in": "Raman", "gruneisen_parameter": null, "slope_cm-1_per_GPa": null, "kinetic_energy_and_motion": "O 94%; stretches Ru–O antisymmetrically"}, {"frequency_cm-1": 629, "symmetry": "A2u", "allowed_in": "infrared", "gruneisen_parameter": null, "slope_cm-1_per_GPa": null, "kinetic_energy_and_motion": "O 98%; stretches Ru–O symmetrically"}, {"frequency_cm-1": 736, "symmetry": "B2u", "allowed_in": "neither Raman nor infrared", "gruneisen_parameter": null, "slope_cm-1_per_GPa": null, "kinetic_energy_and_motion": "O 93%; stretches Ru–O symmetrically"}, {"frequency_cm-1": 771, "symmetry": "B1g", "allowed_in": "neither Raman nor infrared", "gruneisen_parameter": null, "slope_cm-1_per_GPa": null, "kinetic_energy_and_motion": "O 95%; stretches Ru–O symmetrically"}, {"frequency_cm-1": 778, "symmetry": "A1g", "allowed_in": "Raman", "gruneisen_parameter": null, "slope_cm-1_per_GPa": null, "kinetic_energy_and_motion": "O 95%; stretches Ru–O symmetrically"}], "bulk_modulus_GPa": 116, "percent_change_of_axes_for_1_percent_of_volume": {"a": 0.32, "c": 0.37}}, "structure": {"cell": {"a": 5.959, "c": 15.134}, "sites": [["Ba", "2b", 0, 0, 0.25], ["Ba", "4f", "1/3", "2/3", 0.1121], ["La", "2a", 0, 0, 0], ["Ru", "4f", "1/3", "2/3", 0.6654], ["O", "6h", 0.5102, 0.0204, 0.25], ["O", "12k", 0.1777, 0.3554, 0.5965]], "relaxed_in": "r²SCAN", "starting_structure": "a calculated one from the Materials Project"}, "ground_state": {"method": "r²SCAN", "program": "dft", "energy_above_hull_meV_per_atom": 0, "magnetic_order": "antiferromagnetic"}, "notes_on_the_results": {"notes": ["An imaginary frequency means that in r²SCAN the crystal would distort along that vibration. Moving the atoms along the vibration at 45i cm⁻¹ would lower the space group to P6_3/m.", "No shift counts as a value, since the structure is unstable as calculated.", "Its harmonic spectrum, by frozen waves, has a mode of 45i cm⁻¹ at Γ, so the crystal may distort at 0 K, and all of this is for the undistorted structure.", "The remaining notes are on the crystal's structure and ground state.", "Without a U, the gap in r²SCAN of a compound with moments on an open d shell can be several times too narrow.", "The ground state leaves out spin–orbit coupling, which is strong on Ru, and can change or remove the moments, and with them the order and any gap."]}, "run_times": {"this_property": ["r²SCAN relaxation in a fixed cell, 6 runs (60 atoms, 40 k-points, spin-polarised): from 64 s (3 steps) to 2.2 min (6 steps) on 16 vCPUs (AMD EPYC), summing to 9.7 min.", "r²SCAN finite-difference Γ-point phonons with their ground state, 3 runs (60 atoms, 40 k-points, spin-polarised): 37 to 44 min each on 16 vCPUs (AMD EPYC), summing to 2.0 h.", "Together these used 35 vCPU-hours."]}}